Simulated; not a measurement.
{"formula": "K2Zr(IO3)6", "space_group": "R-3", "property": "effective masses", "method": {"name": "r²SCAN without spin–orbit coupling or phonons, as the bare bands' conductivity masses, averaged over each edge's carriers at 300 K", "program": "The DFT code and BoltzTraP2 26.3.1", "known_error": "We have no test on bands as narrow as its holes', whose masses depend strongly on the functional, and whose real carriers often hop as small polarons, while in our tests the electrons' masses of 12 semiconductors were 8% off HSE06's."}, "notes": ["A carrier's mass is the harmonic mean over directions.", "The distance to the next band is the least at one k-point, among the states within 0.1 eV of the edge.", "Spin–orbit coupling on its heavy atoms can change the masses markedly.", "Coordinates of k are in the reciprocal axes of the conventional cell.", "The remaining notes are on the crystal's structure and ground state.", "The gap in r²SCAN is typically 20 to 30% too narrow, by our tests."], "structure": {"cell": {"a": 11.453, "c": 11.488}, "sites": [["K", "6c", 0, 0, 0.3277], ["Zr", "3a", 0, 0, 0], ["I", "18f", 0.0094, 0.3936, 0.7814], ["O", "18f", 0.0498, 0.5772, 0.3555], ["O", "18f", 0.0538, 0.1625, 0.1115], ["O", "18f", 0.0738, 0.552, 0.1166]], "relaxed_in": "r²SCAN", "starting_structure": "a calculated one from the Materials Cloud three-dimensional crystals database, as copied in the data set Massive Atomic Diversity"}, "values": {"electron_mass_mₑ": 2.4, "electron_masses_by_direction_mₑ": {"in the ab plane": 2.5, "along c": 2.4}, "electron_density_of_states_mass_mₑ": 4.1, "effective_density_of_conduction_states_at_300_K_per_cm3": 2.1e+20, "conduction_bottom_at": "zone-boundary point k = (0, 1, 0.5)", "distance_to_the_next_conduction_band_eV": 0.07, "hole_mass_mₑ": 4.2, "hole_masses_by_direction_mₑ": {"in the ab plane": 6.3, "along c": 2.5}, "hole_density_of_states_mass_mₑ": 4.3, "effective_density_of_valence_states_at_300_K_per_cm3": 2.3e+20, "valence_top_at": "Γ", "distance_to_the_next_valence_band_eV": 0.14}, "ground_state": {"method": "r²SCAN", "program": "dft", "energy_above_hull_meV_per_atom": 0, "magnetic_order": "none"}, "run_times": {"this_property": ["r²SCAN single point with band energies, 5 runs (27 atoms, 3×3×3 k-mesh): from 9 s (bands at 26 k-points) to 46 s (bands at 265 k-points) on 16 vCPUs (AMD EPYC), summing to 2.5 min.", "BoltzTraP2, band interpolation and Boltzmann transport (27 atoms, 9 bands, 443 irreducible k-points): 7 s on 4 vCPUs (AMD EPYC).", "Together these used 41 vCPU-minutes."]}}